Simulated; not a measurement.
{"formula": "Zn4MnSe5", "space_group": "Cm", "property": "magnetic ground state among collinear orders", "method": {"name": "r²SCAN", "program": "dft", "known_error": "On insulators without a U in our tests, it told rightly whether a magnet has a net moment or is an antiferromagnet in 124 of 135, missed measured ordered moments by 0.4 μB on average, and gave an order to 9 of 22 that really have none. Its competing phases and elements may have used one too. Put on one zero, their energies agreed within 0.13 meV per atom in nine of ten, but about one magnetic run in fifty ended in another state."}, "notes": ["The moments are spins alone, and a site's is that within a sphere whose radius is about 0.4 of its atom's shortest bond."], "caution": "Some of these results are doubtful; see the notes after them.", "values": {"magnetic_order": "antiferromagnetic", "kind_of_order_is_decided_in_this_method": true, "net_moment_μB_per_formula_unit": 0.0, "site_moments_μB": {"Mn": [4.26, -4.26]}, "list_of_orders": [{"order": "the ground state's order (spins opposed in all of the Mn–Mn pairs at 4.03 Å, half at 6.99 Å and half at 9.04 Å)", "energy_meV_per_magnetic_atom": -44}, {"order": "spins opposed in none of the Mn–Mn pairs at 4.03 Å, all at 6.99 Å and all at 9.04 Å", "energy_meV_per_magnetic_atom": -1.1}, {"order": "spins opposed in none of the Mn–Mn pairs at 4.03 Å, all at 6.99 Å and none at 9.04 Å", "energy_meV_per_magnetic_atom": -1.0}, {"order": "spins opposed in none of the Mn–Mn pairs at 4.03 Å, none at 6.99 Å and all at 9.04 Å", "energy_meV_per_magnetic_atom": -0.4}, {"order": "parallel spins", "energy_meV_per_magnetic_atom": 0}]}, "structure": {"cell": {"a": 13.385, "b": 4.019, "c": 9.894, "beta": 119.38}, "sites": [["Zn", "2a", 0, 0, 0], ["Zn", "2a", 0.1997, 0, 0.796], ["Zn", "2a", 0.4029, 0, 0.6061], ["Zn", "2a", 0.6043, 0, 0.4028], ["Mn", "2a", 0.8019, 0, 0.2009], ["Se", "2a", 0.0069, 0, 0.2525], ["Se", "2a", 0.1967, 0, 0.0423], ["Se", "2a", 0.4002, 0, 0.8525], ["Se", "2a", 0.6002, 0, 0.6486], ["Se", "2a", 0.8041, 0, 0.4582]], "relaxed_in": "r²SCAN", "starting_structure": "a calculated one from the Materials Project"}, "ground_state": {"method": "r²SCAN", "program": "dft", "energy_above_hull_meV_per_atom": 7}, "notes_on_the_results": {"notes": ["By their coarse meshes of k-points, the list's energies can be several meV off.", "Spins are opposed in all of the Mn–Mn pairs at 4.02 Å. The spins form alternating (1 1 −1) layers, 3.7 Å apart.", "This is the lowest state found from five collinear starts. The list's distances and energies, per Mn, are from rougher runs with fewer k-points, on the structure relaxed from parallel spins. With the two compared states relaxed and with the full k-points, this state lies 46 meV per Mn below parallel spins.", "Without a U, the gap in r²SCAN of a compound with moments on an open d shell can be several times too narrow."]}}